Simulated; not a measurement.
{"molecule": "CO(OH)2", "what": "The cross section and rate for the ionisation of carbonic acid by electrons, with its polarisability, in the gas", "formula": "CH2O3", "smiles": "OC(O)=O", "about": "Each species is calculated as one molecule in vacuum, in its lowest form found. Molecules are chosen to fill series, and some have never been made.", "method": {"structure": "The lowest form found of the neutral, a singlet, from starts that the learned potential OrbMol-v2 proposed. It was relaxed in ωB97X-D3(BJ), in PySCF.", "cross_section": "The binary-encounter-Bethe (BEB) model of Kim and Rudd (Phys. Rev. A 50, 3954), a formula with no fitted constant, on the binding and kinetic energies of Hartree–Fock orbitals from PySCF 2.15.1. Those are in def2-TZVP. The level with the largest share (100%) of the orbital that ωB97X-D3(BJ)'s ion lacks is moved to ωB97M-V's vertical ionisation energy, as is any that lies above that, and the others keep Hartree–Fock's energies, which are often too deep. The rates depend strongly on those levels, so they're rougher than the peak. It's the total over all the ions that a collision gives, but leaves out excitation followed by autoionisation. Orbitals of like energies are listed together.", "on_G₀W₀'s_levels": "The same sum, on ωB97X-D3(BJ)'s orbitals in that basis, with their binding energies from PySCF's G₀W₀ (density-fitted, by analytic continuation), and with no level moved. Each estimates a band of the photoelectron spectrum, without spin–orbit coupling, though beyond about 20 eV a real band often breaks up into satellites. Levels that DFT puts deeper than 40 eV only keep DFT's energies, and are marked so. A level's make-up is Löwdin's, in the free atoms' orbitals.", "dipole_and_polarisability": "ωB97M-V without its VV10 term, in PySCF, with all electrons in x2c-TZVPPall and diffuse functions. The polarisability is the electronic part alone, from the dipole in small static fields."}, "checks_against_measurements": ["On 13 measured peak cross sections of main-group molecules (etchants, CO2 and halides of Si, Ga, Ge and Sn), BEB on Hartree–Fock's levels is off by a mean of 1.54 Å² (20.6%), and it misses the limits that were set beforehand (20% in values, 50% in their differences, and 85% of those with the right sign). Its mean signed error is -9.8%, and its largest is 3.71 Å². Its differences between related molecules are 38% off, and 10 of the 11 that are clearly not zero have the right sign. On those 13, BEB on G₀W₀'s levels is off by 22.7%, and misses the limits too. On 7 more (alcohols, oxides of nitrogen and C2H2), which are too few to judge, the two are off by 12.5% and 20.6%, or 16.1% and 19.5% with a rough value for SiMe4.", "The rates, and the cross sections away from the peak, aren't checked.", "On 240 measured photoelectron bands up to 20 eV, of 50 small closed-shell molecules with no metal (matched in order), G₀W₀ is off by a mean of 0.24 eV (1.6%) and at most 1.0 eV, which passes the limit of 3% that was set beforehand. On 58 measured first bands of closed shells, many with heavy atoms, G₀W₀ is off by a mean of 0.15 eV (1.3%) and at most 0.5 eV, which passes the limit of 3% that was set beforehand. Radicals' aren't checked.", "On 16 measured polarisabilities (of hydrides, halides, three metallocenes and OsO4), ωB97M-V is off by a mean of 0.31 Å³ (3.6%), which passes the limit of 6% that was set beforehand, as do its trends. Its mean signed error is -2.2%, and its largest is 0.93 Å³. Its differences between related molecules are 11% off, and 23 of the 23 that are clearly not zero have the right sign."], "vertical_ionisation_energy_eV": {"ωB97M-V": 11.6, "PBE0-D3(BJ)": 11.46, "r²SCAN-D4": 11.3, "B2GP-PLYP-D3(BJ)": 11.7, "CCSD(T)": 11.73}, "Hartree–Fock_orbitals_[binding_eV,kinetic_eV,electrons]": [[13.3, 67.4, 2, "moved to the ionisation energy"], [13.5, 61.3, 2], [15.2, 64.3, 2], [16.7, 66.2, 2], [18.3, 61.1, 2], [18.8, 48.3, 2], [20.0, 66.0, 2], [20.4, 57.6, 2], [24.6, 55.3, 2], [37.5, 76.9, 2], [38.6, 73.7, 2], [41.5, 66.6, 2], [311.5, 436.2, 2], [560.7, 794.4, 6]], "BEB_cross_section_Å²": {"12 eV": 0.0222, "15 eV": 0.264, "20 eV": 1.04, "30 eV": 2.9, "50 eV": 4.92, "70 eV": 5.73, "100 eV": 6.02, "200 eV": 5.33, "500 eV": 3.41, "1000 eV": 2.14}, "its_peak": {"eV": 102, "Å²": 6.03}, "BEB_rate_coefficient_for_Maxwellian_electrons_m³_per_s": {"kT = 2 eV": {"value": 3.9e-17, "with_the_methods'_highest_and_lowest_ionisation_energies": [3.7e-17, 4.4e-17]}, "kT = 3 eV": {"value": 4.5e-16, "with_the_methods'_highest_and_lowest_ionisation_energies": [4.4e-16, 4.8e-16]}, "kT = 5 eV": {"value": 4e-15, "with_the_methods'_highest_and_lowest_ionisation_energies": [4e-15, 4.2e-15]}, "kT = 10 eV": {"value": 2.8e-14, "with_the_methods'_highest_and_lowest_ionisation_energies": [2.8e-14, 2.9e-14]}}, "on_G₀W₀'s_levels": {"G₀W₀_levels_[binding_eV,kinetic_eV,electrons,make-up]": [[11.8, 68.7, 2, "98% O 2p"], [12.5, 64.4, 2, "97% O 2p"], [13.5, 65.6, 2, "99% O 2p"], [15.1, 67.3, 2, "87% O 2p"], [16.7, 63.1, 2, "75% O 2p"], [17.2, 46.8, 2, "61% O 2p, 36% C 2p"], [17.8, 68.5, 2, "67% O 2p, 25% O 2s"], [19.0, 58.8, 2, "67% O 2p"], [22.9, 55.6, 2, "61% O 2p"], [32.1, 78.2, 2, "62% O 2s, 28% C 2p"], [33.5, 74.1, 2, "66% O 2s"], [35.9, 66.9, 2, "56% O 2s, 25% C 2s"], [284.7, 435.6, 2, "99% C 1s", "DFT's"], [524.1, 793.8, 6, "100% O 1s", "DFT's"]], "BEB_cross_section_Å²": {"12 eV": 0.00963, "15 eV": 0.365, "20 eV": 1.44, "30 eV": 3.54, "50 eV": 5.75, "70 eV": 6.58, "100 eV": 6.84, "200 eV": 5.97, "500 eV": 3.78, "1000 eV": 2.36}, "its_peak": {"eV": 98, "Å²": 6.84}, "BEB_rate_coefficient_for_Maxwellian_electrons_m³_per_s": {"kT = 2 eV": 5.1e-17, "kT = 3 eV": 5.9e-16, "kT = 5 eV": 5.2e-15, "kT = 10 eV": 3.4e-14}, "agreement": "Its first level, at 11.81 eV, is 2% above ωB97M-V's vertical ionisation energy. Its peak is 13% above that on Hartree–Fock's levels, and its rate at kT = 3 eV is 32% above theirs."}, "in_ωB97M-V": {"dipole_moment_D": 0.29, "mean_polarisability_Å³": 3.9}, "atoms_in_ωB97X-D3(BJ)_Å": "O 0.000 0.000 0.000; C 1.110 0.739 -0.087; O 2.147 -0.063 -0.348; O 1.167 1.932 0.047; H -0.721 0.614 0.189; H 2.925 0.506 -0.403", "run_times": ["ωB97X-D3(BJ) relaxations of a neutral species, with its vibrations, and its single points in four functionals and with spin–orbit coupling, and its ions at that structure, its Hartree–Fock orbitals and its dipole in small fields, in PySCF (6 atoms): 156 s on 4 vCPUs (AMD EPYC).", "ωB97X-D3(BJ) single points of a neutral and its cation, with the neutral's Hartree–Fock orbitals and G0W0 levels, in PySCF (6 atoms): 18 s on 4 vCPUs (AMD EPYC)."]}